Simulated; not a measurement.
{"formula": "Ca3Ag", "space_group": "Pnma", "property": "orbital make-up of the electronic states", "method": {"name": "r²SCAN, with Löwdin's projections of the states", "program": "our DFT code", "known_error": "In our tests on 61 crystals, our DFT code and VASP agreed within 0.05 eV on a centre and 1 point on a share nine times in ten, but another choice of orbitals often changes a share by 10 to 60% of itself, and typically moves a centre by 0.1 eV, or by 0.3 for an early metal's d and 0.7 for a metal's p."}, "notes": ["Our DFT code projects the states on free atoms' orbitals, made orthogonal by Löwdin's method, and our own script averages over energy, so counts and shares are approximate.", "A shell's centre is the mean energy of the middle 80% of its filled states, over all its element's atoms, and its marks are the means around their 10% and 90% points. Its count includes its share of the bonds, so a formally empty shell has one too.", "Energies are from the Fermi level, and states are counted down to −12 eV. A shell may have gaps between its marks, so its centre is a mean and needn't be a level. Weight in a distant band can pull a mark far out, and the centre too.", "Densities of states are of both spins, and are converged to about 5%, except beside narrow peaks and in dips. Those at the Fermi level are averaged over about 0.1 eV, so beside a steep edge they take in its tail.", "The empty d shell of Ca is projected on for the shares, and not for the counts.", "The d shell of Ca is wide enough to take in part of the neighbours' states, so its weight at the Fermi level can be too high."], "caution": "Some of these results are doubtful; see the notes after them.", "values": {"filled_shells": {"Ag 4d": {"electrons_per_atom": 9.9, "centre_eV": -5.14, "lower_mark_eV": -5.2, "upper_mark_eV": -5.0}}, "states_at_the_fermi_level_per_eV_per_atom": 0.91, "mean_states_per_eV_per_atom_in_ranges_from_the_fermi_level": {"−1.5 to 0 eV": 0.55, "−0.3 to 0 eV": 0.73, "0 to 0.3 eV": 0.94, "0 to 1.5 eV": 1.13}, "shares_at_the_fermi_level_percent": {"Ca 3d": 57, "Ag 4d": 1, "the rest": 42}, "states_at_the_fermi_level_per_eV_per_atom_of_its_element": {"Ca 3d": 0.69, "Ag 4d": 0.027}}, "structure": {"cell": {"a": 7.923, "b": 10.096, "c": 6.877}, "sites": [["Ca", "4c", 0.0339, 0.25, 0.1384], ["Ca", "8d", 0.1771, 0.0623, 0.6611], ["Ag", "4c", 0.3806, 0.25, 0.9477]], "relaxed_in": "r²SCAN", "starting_structure": "a calculated one from the Alexandria database"}, "ground_state": {"method": "r²SCAN", "program": "our DFT code", "energy_above_hull_meV_per_atom": 0, "magnetic_order": "none"}, "notes_on_the_results": {"notes": ["Within 1.5 eV of the Fermi level the density of states, per eV and atom and averaged over about 0.1 eV, is highest (1.42) at +0.55 eV. Within 1.5 eV of the Fermi level it is lowest (0.44) at −0.75 eV.", "The rest of the states lies in shells that aren't named, such as most elements' outer s, or in no orbital, as between the atoms. At the Fermi level it is so large that the named shells are a poor description. Most metals' empty p shells aren't projected on, so their neighbours' counts and shares take in part of that weight."]}, "run_times": {"this_property": ["Our DFT code, r²SCAN single point with density of states, 2 runs (16 atoms, 100 k-points, 630-point k-mesh for the density of states): 68 to 72 s each on 16 vCPUs.", "Of these, the runs added for the analysis of the shells (methods run: r²SCAN) used 19 vCPU-minutes.", "Of these, the runs added for the analysis of the Fermi level (methods run: r²SCAN) used 18 vCPU-minutes.", "A calculation may also rest on runs that weren't added for it."]}}